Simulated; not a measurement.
{"material": "amorphous SiO₂/largely crystalline HfO₂ with an oxide layer of 75% Zr and 25% Pm", "family": "dipole layers between amorphous silica and largely crystalline hafnia", "design": {"dopant": "Zr", "codopant": "Pm", "share": 25}, "added_cations_1e14_per_cm2": {"Pm": 1.81, "Zr": 5.44}, "method": "Learned potentials made this structure. NEP89 quenched the two films, and PET-MAD relaxed them, and then, with every mass set to 25 u, melted the middle of the stack at 5000 K, held it at 3200 K for 4.5 ps, cooled it to 1400 K in 9 ps and then to 100 K, and relaxed it. r²SCAN in our DFT code at 500 eV (PAW, Γ point, dipole correction) then relaxed it for up to 12 steps, towards 0.12 eV/Å. Atoms tagged 0 stayed where the potentials put them, and those tagged 2 moved as one body. The undoped stacks' and crystalline oxides' values were calculated beforehand in our DFT code, with the same PAW files. A threshold shift is the vacuum step of a blank, which is the same stack with a layer of HfO₂, less this stack's. The learned potential is poor for open 4f shells, so it melted La in place of Pm, and only the DFT relaxation tells the two apart. There Pm is trivalent, with its 4f electrons held in the core, so their levels are left out of the gap.", "check_against_measurements": "This method missed its check: for six elements, differences between mean shifts were 0.32 V off, where 0.25 was allowed and predicting no change gives 0.44. That supports a large change's direction, and not its size. The other quantities are unchecked. No measured shift was compared for Pm. No measured shift was compared for Zr.", "limits": "There is no silicon channel, gate metal or fixed charge, and the layer was put at the interface by hand. The potentials have no explicit long-range electrostatics. PET-MAD's energies favour large dipoles more than r²SCAN's do, so it probably exaggerates differences between layers. The slab's free faces can set its gap. The melt's height is fixed by an assumed volume for each oxide, which the added thickness mostly repeats.", "note": "This is one small glass. Its step scatters from glass to glass by 0.6 to 1.2 V, depending on the layer, so only the mean of many is a prediction. A state's shares are as our DFT code divides it among the atoms, and another division would give other shares.", "caution": "Some of these results are doubtful; see the notes after them.", "zero_of_the_shifts": "The blank only adds HfO₂ to HfO₂, which should shift nothing, yet its vacuum step lies 0.26 ± 0.05 V from that of the stack with no layer, for an unknown cause. So the zero of these shifts is unsure by about that much, and those from the blank were mostly more negative than the measured ones. This layer's mean shift is negative from the blank and positive from the stack with no layer, so the calculation doesn't show which way it moves a threshold.", "threshold_shift_of_all_cells_V": {"mean": -0.224, "standard_error": 0.069, "cells": 126, "mean_from_the_stack_with_no_layer": 0.037}, "r2SCAN": {"vacuum_step_hafnia_less_silica_eV": -1.561, "slab_gap_eV": 3.256, "highest_filled_state_shares": {"Si": 0.04, "O": 0.96, "Hf": 0.0, "Zr": 0.0, "Pm": 0.0}, "lowest_empty_state_shares": {"Si": 0.0, "O": 0.4, "Hf": 0.59, "Zr": 0.01, "Pm": 0.0}, "threshold_shift_V": 0.401, "largest_force_left_eV_per_angstrom": 0.12, "dopants": {"Pm": {"effective_coordination_number": 5.25, "oxygen_bond_angstrom": 2.371, "share_of_its_oxygens_on_Si": 0.67, "share_of_its_oxygens_on_Hf": 0.11}, "Zr": {"effective_coordination_number": 5.0, "oxygen_bond_angstrom": 2.069, "share_of_its_oxygens_on_Si": 0.31, "share_of_its_oxygens_on_Hf": 0.65}}, "Si_O_Si_bridges": 40, "oxygens_on_one_Si": 17, "O_O_bonds": 0}, "structure_from_the_learned_potentials": {"cell_angstrom": [10.5, 10.5, 30.0], "elements": "Si Si O O Si O Si O Si Si O O O O O O Si O O Si O O Si O O O O O Si O O O O Si O O Si Si O O Si O Si Si O O Si Si O O O O O O Si O O O O O O O Si O O Si O Si Si O O Si O O O O O O Hf O Hf O O O Hf O O O O O O O Hf O O Hf O O O Hf O Hf Hf Hf Hf O Hf O Hf Hf O Hf O O O O O Hf O O Hf Hf O O Hf Hf O O O O O O O O O Hf Hf O O O Hf O Hf Hf O O Zr O O O O Zr Zr Pm O O O Zr Pm O Zr O O O Zr O O", "tags": "01010000111000011101111001001111111001100001110001010110001110011110111022211112211121111122122211112122122121122121211221212111121112221121111211111111111111111111111", "positions_angstrom": [[4.026, 0.804, 6.363], [8.195, 3.658, 11.779], [7.85, 9.579, 5.517], [9.829, 7.482, 11.188], [6.425, 9.243, 6.275], [7.815, 1.216, 8.731], [9.622, 6.257, 6.192], [5.628, 2.714, 9.01], [4.776, 7.862, 11.282], [3.17, 2.84, 11.912], [3.749, 3.961, 12.97], [0.784, 2.546, 5.672], [5.471, 4.987, 5.723], [0.204, 5.222, 5.492], [9.85, 6.064, 7.811], [5.872, 7.708, 10.054], [7.003, 2.181, 9.727], [2.167, 9.2, 8.986], [6.724, 6.075, 7.784], [5.528, 6.602, 8.892], [0.11, 5.026, 10.261], [3.557, 3.374, 10.414], [10.241, 5.943, 11.582], [9.876, 7.841, 5.845], [8.093, 5.905, 5.683], [4.816, 9.3, 12.02], [2.8, 4.302, 5.611], [1.184, 4.244, 7.685], [6.542, 7.22, 13.33], [4.764, 10.336, 15.325], [1.634, 6.496, 8.902], [1.876, 1.14, 10.116], [6.918, 1.188, 11.057], [4.604, 3.937, 9.328], [5.316, 5.278, 9.854], [3.598, 0.368, 7.896], [8.024, 10.09, 8.64], [2.733, 7.69, 9.143], [6.63, 3.466, 16.499], [4.524, 2.376, 6.207], [1.084, 0.961, 5.975], [5.212, 10.276, 5.891], [9.383, 9.387, 6.087], [8.698, 8.646, 11.386], [9.052, 4.981, 12.156], [5.397, 2.204, 14.496], [1.238, 4.073, 6.073], [2.177, 0.593, 8.685], [4.113, 4.438, 7.864], [8.951, 2.265, 12.309], [6.049, 7.687, 5.876], [4.118, 7.215, 8.276], [2.629, 0.649, 5.495], [8.178, 9.213, 9.98], [8.068, 0.884, 12.226], [6.734, 9.429, 7.877], [9.28, 9.691, 7.692], [1.032, 0.646, 7.563], [7.942, 3.441, 10.174], [3.737, 1.354, 12.385], [0.792, 6.067, 12.858], [10.432, 10.447, 5.394], [4.257, 4.004, 6.307], [9.195, 10.143, 11.995], [6.757, 3.71, 12.452], [0.832, 7.246, 14.155], [1.164, 8.671, 13.541], [0.467, 5.274, 8.705], [5.13, 4.393, 16.911], [7.634, 7.973, 12.378], [4.479, 0.623, 17.931], [6.55, 6.152, 6.19], [5.45, 9.859, 23.794], [7.916, 8.44, 22.452], [2.9, 9.983, 23.907], [1.339, 10.001, 20.117], [0.545, 1.296, 14.367], [0.178, 1.335, 21.844], [2.463, 3.345, 18.184], [10.423, 10.01, 23.95], [9.752, 1.436, 23.598], [3.723, 5.073, 17.783], [0.144, 8.358, 21.889], [7.176, 0.421, 13.455], [9.519, 4.773, 23.465], [6.428, 3.263, 19.997], [6.472, 8.541, 18.48], [4.884, 5.163, 15.52], [3.915, 3.055, 19.734], [0.172, 4.77, 21.822], [3.012, 6.64, 23.835], [7.94, 4.588, 22.281], [10.5, 8.289, 19.732], [0.515, 3.099, 23.744], [8.385, 6.466, 23.925], [6.672, 10.044, 22.224], [6.712, 10.426, 20.218], [3.869, 6.583, 19.866], [5.368, 4.985, 21.866], [5.472, 4.096, 13.889], [5.48, 1.384, 21.989], [4.97, 8.182, 19.798], [4.155, 8.322, 23.346], [1.845, 3.095, 22.218], [5.284, 1.389, 19.749], [2.668, 8.349, 21.932], [1.556, 10.046, 22.301], [1.237, 5.063, 18.102], [4.207, 1.136, 23.598], [0.057, 1.321, 19.666], [9.206, 6.543, 19.984], [9.577, 8.115, 23.502], [0.325, 6.526, 23.806], [1.147, 6.589, 20.266], [2.745, 4.887, 21.991], [8.732, 5.162, 17.761], [5.732, 1.826, 24.606], [7.602, 3.454, 18.398], [1.424, 8.162, 18.229], [8.602, 3.046, 24.306], [6.881, 6.414, 22.408], [4.915, 4.867, 19.923], [7.991, 0.956, 22.876], [9.342, 10.196, 20.041], [4.274, 5.023, 23.5], [10.476, 4.932, 19.719], [1.974, 10.14, 16.461], [5.43, 8.354, 21.746], [4.003, 8.18, 17.546], [3.431, 3.1, 23.669], [6.541, 6.569, 20.255], [9.649, 0.834, 17.754], [1.307, 3.21, 20.082], [5.503, 6.852, 23.782], [2.685, 1.231, 22.077], [1.638, 6.55, 22.237], [5.64, 1.407, 16.412], [6.863, 1.534, 18.252], [5.963, 4.379, 24.286], [9.844, 7.022, 14.829], [7.724, 6.806, 18.56], [1.83, 6.634, 15.367], [7.97, 10.166, 18.502], [6.792, 2.893, 23.367], [6.036, 8.311, 14.391], [9.036, 8.385, 18.26], [2.7, 9.966, 18.341], [1.59, 2.756, 12.229], [1.708, 1.353, 18.403], [1.583, 2.894, 16.372], [4.324, 2.935, 17.063], [8.54, 5.725, 15.536], [5.821, 8.644, 16.353], [0.962, 3.742, 14.235], [9.338, 3.067, 19.42], [4.063, 9.965, 19.989], [7.17, 7.047, 16.555], [0.701, 1.055, 16.318], [1.299, 0.273, 12.356], [9.429, 4.082, 15.103], [2.445, 6.693, 17.311], [7.031, 10.221, 16.571], [3.295, 7.546, 10.713], [6.09, 5.07, 18.198], [5.183, 0.227, 13.4], [7.074, 5.851, 14.042], [5.27, 6.758, 12.421]]}, "structure_after_r2SCAN": {"cell_angstrom": [10.5, 10.5, 30.0], "elements": "Si Si O O Si O Si O Si Si O O O O O O Si O O Si O O Si O O O O O Si O O O O Si O O Si Si O O Si O Si Si O O Si Si O O O O O O Si O O O O O O O Si O O Si O Si Si O O Si O O O O O O Hf O Hf O O O Hf O O O O O O O Hf O O Hf O O O Hf O Hf Hf Hf Hf O Hf O Hf Hf O Hf O O O O O Hf O O Hf Hf O O Hf Hf O O O O O O O O O Hf Hf O O O Hf O Hf Hf O O Zr O O O O Zr Zr Pm O O O Zr Pm O Zr O O O Zr O O", "tags": "01010000111000011101111001001111111001100001110001010110001110011110111022211112211121111122122211112122122121122121211221212111121112221121111211111111111111111111111", "positions_angstrom": [[4.026, 0.804, 6.363], [8.119, 3.826, 11.698], [7.85, 9.579, 5.517], [9.762, 7.619, 11.168], [6.425, 9.243, 6.275], [7.815, 1.216, 8.731], [9.622, 6.257, 6.192], [5.628, 2.714, 9.01], [4.749, 7.994, 11.19], [3.026, 3.014, 11.824], [3.562, 4.179, 12.853], [0.784, 2.546, 5.672], [5.471, 4.987, 5.723], [0.204, 5.222, 5.492], [9.85, 6.064, 7.811], [5.87, 7.75, 10.006], [7.02, 2.223, 9.692], [2.152, 9.214, 8.925], [6.724, 6.075, 7.784], [5.52, 6.616, 8.874], [0.088, 5.126, 10.266], [3.511, 3.421, 10.333], [10.189, 6.09, 11.535], [9.876, 7.841, 5.845], [8.093, 5.905, 5.683], [4.811, 9.475, 11.842], [2.8, 4.302, 5.611], [1.184, 4.244, 7.685], [6.452, 7.465, 13.295], [4.662, 10.713, 15.149], [1.637, 6.501, 8.872], [1.819, 1.123, 10.111], [6.864, 1.302, 11.066], [4.622, 3.958, 9.31], [5.326, 5.298, 9.847], [3.598, 0.368, 7.896], [8.024, 10.09, 8.64], [2.717, 7.709, 9.093], [6.587, 4.008, 16.249], [4.524, 2.376, 6.207], [1.084, 0.961, 5.975], [5.212, 10.276, 5.891], [9.383, 9.387, 6.087], [8.682, 8.809, 11.422], [9.02, 5.112, 12.119], [5.344, 2.568, 14.269], [1.238, 4.073, 6.073], [2.177, 0.593, 8.685], [4.113, 4.438, 7.864], [8.817, 2.455, 12.34], [6.049, 7.687, 5.876], [4.114, 7.218, 8.247], [2.629, 0.649, 5.495], [8.145, 9.31, 10.016], [8.006, 1.044, 12.251], [6.734, 9.429, 7.877], [9.28, 9.691, 7.692], [1.032, 0.646, 7.563], [7.976, 3.487, 10.098], [3.538, 1.53, 12.363], [0.74, 6.274, 12.812], [10.432, 10.447, 5.394], [4.257, 4.004, 6.307], [9.164, 10.334, 12.003], [6.637, 3.999, 12.25], [0.742, 7.565, 14.016], [1.051, 8.955, 13.315], [0.467, 5.274, 8.705], [5.061, 4.885, 16.665], [7.584, 8.209, 12.404], [4.306, 1.117, 17.687], [6.55, 6.152, 6.19], [5.259, 10.417, 23.554], [7.725, 8.998, 22.211], [2.709, 10.541, 23.667], [1.168, 10.548, 19.894], [0.409, 1.71, 14.181], [-0.008, 1.893, 21.614], [2.345, 3.855, 17.928], [10.232, 10.569, 23.71], [9.561, 1.994, 23.357], [3.632, 5.558, 17.542], [-0.036, 8.892, 21.656], [7.086, 0.589, 13.458], [9.328, 5.332, 23.224], [6.263, 3.781, 19.786], [6.35, 9.042, 18.28], [4.75, 5.579, 15.251], [3.749, 3.577, 19.514], [-0.017, 5.324, 21.581], [2.82, 7.198, 23.595], [7.749, 5.146, 22.04], [10.358, 8.826, 19.504], [0.324, 3.657, 23.504], [8.194, 7.024, 23.685], [6.48, 10.602, 21.984], [6.518, 10.947, 19.982], [3.701, 7.108, 19.582], [5.176, 5.531, 21.624], [5.347, 4.464, 13.663], [5.288, 1.942, 21.748], [4.802, 8.712, 19.557], [3.964, 8.881, 23.105], [1.654, 3.653, 21.978], [5.092, 1.907, 19.5], [2.477, 8.908, 21.691], [1.365, 10.604, 22.061], [1.128, 5.56, 17.881], [4.016, 1.694, 23.358], [-0.104, 1.869, 19.449], [9.051, 7.097, 19.804], [9.386, 8.673, 23.262], [0.134, 7.084, 23.566], [0.991, 7.115, 20.01], [2.554, 5.446, 21.75], [8.671, 5.637, 17.666], [5.541, 2.385, 24.366], [7.457, 3.928, 18.215], [1.295, 8.698, 18.022], [8.411, 3.604, 24.066], [6.69, 6.973, 22.168], [4.762, 5.39, 19.67], [7.8, 1.514, 22.636], [9.174, 10.747, 19.84], [4.083, 5.582, 23.259], [10.307, 5.459, 19.462], [1.798, 10.654, 16.25], [5.24, 8.898, 21.51], [3.889, 8.698, 17.363], [3.24, 3.658, 23.428], [6.353, 7.097, 20.022], [9.473, 1.397, 17.558], [1.139, 3.751, 19.84], [5.312, 7.41, 23.542], [2.494, 1.79, 21.836], [1.447, 7.108, 21.997], [5.522, 1.848, 16.173], [6.69, 2.043, 18.026], [5.772, 4.937, 24.046], [9.755, 7.357, 14.682], [7.602, 7.323, 18.366], [1.769, 7.077, 15.236], [7.823, 10.688, 18.306], [6.601, 3.451, 23.126], [5.831, 8.592, 14.255], [8.902, 8.922, 18.053], [2.534, 10.494, 18.114], [1.435, 2.986, 12.051], [1.542, 1.886, 18.177], [1.562, 3.363, 16.098], [4.289, 3.423, 16.876], [8.498, 6.018, 15.438], [5.719, 9.082, 16.185], [0.926, 4.057, 14.006], [9.161, 3.575, 19.271], [3.892, 10.503, 19.773], [7.118, 7.503, 16.368], [0.536, 1.58, 16.125], [1.141, 0.575, 12.285], [9.477, 4.438, 15.033], [2.342, 7.191, 17.169], [6.909, 10.691, 16.382], [3.279, 7.604, 10.662], [5.986, 5.57, 17.969], [5.093, 0.438, 13.213], [7.028, 6.106, 13.969], [5.214, 6.92, 12.38]]}, "notes_on_the_results": {"known_limit": "Where our DFT code holds a lanthanide's 4f shell in the core, it uses pslibrary's PAW files with an added f projector. That projector was set by agreement with VASP, so a repeat in VASP isn't wholly independent. "}, "run_times": ["melt and quench of 2 cells with the learned potential PET-MAD, 64 runs (167 atoms): 2,367 to 5,759 s each on 4 vCPUs (AMD EPYC, Intel Xeon).", "r²SCAN relaxation in our DFT code, 127 runs (167 atoms): 127 to 958 s each on 16 vCPUs (AMD EPYC, Intel Xeon).", "HSE06 single point in our DFT code, 4 runs (167 atoms): 510 to 1,216 s each on 16 vCPUs (AMD EPYC, Intel Xeon)."]}